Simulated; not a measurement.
{"formula": "Na4ZnP6O18·6H2O", "space_group": "P-1", "property": "orbital make-up of the electronic states", "method": {"name": "r²SCAN, with Löwdin's projections of the states", "program": "our DFT code", "known_error": "In our tests on 61 crystals, our DFT code and VASP agreed within 0.05 eV on a centre and 1 point on a share nine times in ten, but another choice of orbitals often changes a share by 10 to 60% of itself, and typically moves a centre by 0.1 eV, or by 0.3 for an early metal's d and 0.7 for a metal's p."}, "notes": ["Our DFT code projects the states on free atoms' orbitals, made orthogonal by Löwdin's method, and our own script averages over energy, so counts and shares are approximate.", "A shell's centre is the mean energy of the middle 80% of its filled states, over all its element's atoms, and its marks are the means around their 10% and 90% points. Its count includes its share of the bonds, so a formally empty shell has one too.", "What a shell has below the lowest energy that is counted, as in the 2s bands of N, O and F, is left out, so its count can be short.", "In our tests against measurement (in arXiv:1505.05245 and arXiv:2007.11150), r²SCAN put the d states of Zn and Cd 1.6 to 3.2 eV too high.", "Energies are from the valence-band top, and states are counted down to −12 eV, or −17 for Zn 3d. A shell may have gaps between its marks, so its centre is a mean and needn't be a level. Weight in a distant band can pull a mark far out, and the centre too.", "The shares of the highest filled and the lowest empty state are means over any states that are degenerate with them. Those within 0.3 eV can differ, since a flatter band nearby can outweigh that state.", "The remaining notes are on the crystal's structure and ground state.", "The gap in r²SCAN is typically 20 to 30% too narrow, by our tests."], "caution": "Some of these results are doubtful; see the notes after them.", "values": {"filled_shells": {"Zn 3d": {"electrons_per_atom": 10.0, "centre_eV": -3.13, "lower_mark_eV": -4.7, "upper_mark_eV": -1.0}, "H 1s": {"electrons_per_atom": 0.4, "centre_eV": -6.09, "lower_mark_eV": -6.9, "upper_mark_eV": -3.5}, "P 3p": {"electrons_per_atom": 1.1, "centre_eV": -5.48, "lower_mark_eV": -9.8, "upper_mark_eV": -1.7}, "O 2p": {"electrons_per_atom": 5.0, "centre_eV": -2.81, "lower_mark_eV": -6.8, "upper_mark_eV": -0.5}}, "shares_within_0.3_eV_of_the_valence_band_top_percent": {"O 2p": 89, "Zn 3d": 9, "P 3p": 1, "the rest": 2}, "shares_within_0.3_eV_of_the_conduction_band_bottom_percent": {"H 1s": 13, "O 2p": 4, "the rest": 83}, "shares_of_the_highest_filled_state_percent": {"O 2p": 81, "Zn 3d": 16, "the rest": 2}, "shares_of_the_lowest_empty_state_percent": {"H 1s": 12, "O 2p": 2, "the rest": 85}}, "structure": {"cell": {"a": 7.351, "b": 9.092, "c": 9.225, "alpha": 64.41, "beta": 74.64, "gamma": 71.93}, "sites": [["Na", "2i", 0.1475, 0.1571, 0.5933], ["Na", "2i", 0.3692, 0.7823, 0.4771], ["Zn", "1a", 0, 0, 0], ["H", "2i", 0.2583, 0.4712, 0.4968], ["H", "2i", 0.3221, 0.7908, 0.0862], ["H", "2i", 0.1947, 0.687, 1.0771], ["H", "2i", 0.2858, 0.4184, 0.3555], ["H", "2i", 0.3407, 0.8427, 0.7938], ["H", "2i", 0.5204, 0.8911, 0.6707], ["P", "2i", 0.0418, 0.5664, 0.743], ["P", "2i", 0.1486, 0.1256, 0.2136], ["P", "2i", 0.3131, 0.2413, 0.8708], ["O", "2i", 0.014, 0.7038, 0.8188], ["O", "2i", 0.0594, 0.0033, 0.2046], ["O", "2i", 0.1141, 0.6409, 0.5647], ["O", "2i", 0.1348, 0.5018, 0.2031], ["O", "2i", 0.1791, 0.1649, 0.8424], ["O", "2i", 0.2184, 0.4361, 0.8333], ["O", "2i", 0.2312, 0.0769, 0.3631], ["O", "2i", 0.2372, 0.7937, 0.0181], ["O", "2i", 0.3167, 0.1741, 0.0626], ["O", "2i", 0.3256, 0.3781, 0.462], ["O", "2i", 0.3871, 0.8879, 0.6773], ["O", "2i", 0.4829, 0.7772, 0.2104]], "relaxed_in": "r²SCAN", "starting_structure": "a measured one from the Crystallography Open Database"}, "ground_state": {"method": "r²SCAN", "program": "our DFT code", "energy_above_hull_meV_per_atom": 24, "magnetic_order": "none"}, "notes_on_the_results": {"notes": ["The rest of the states lies in shells that aren't named, such as most elements' outer s, or in no orbital, as between the atoms. At the conduction-band bottom it is so large that the named shells are a poor description. Most metals' empty p shells aren't projected on, so their neighbours' counts and shares take in part of that weight."]}, "run_times": {"this_property": ["Our DFT code, r²SCAN single point with density of states (47 atoms, 48 k-points, 392-point k-mesh for the density of states): 2.2 min on 16 vCPUs (AMD EPYC)."]}}